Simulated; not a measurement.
{"formula": "TaW8Mo3", "space_group": "C2/m", "property": "surface energy and work function", "of": {"face": "(0 0 1)", "terminations": ["W2Mo, with W2Mo at 2.23 Å and W2Mo at 4.46 Å beneath it as cut", "TaW2, with W2Mo at 2.26 Å beneath it as cut"]}, "method": {"name": "r²SCAN on a slab", "program": "dft", "known_error": "In our r²SCAN tests, work functions were 0.2 eV too low on average and up to 0.7 (37 faces of 16 crystals), and five elements' mean surface energies within 21% of measurement; compounds' are untested."}, "notes": ["The surface stress is rough: in our test on one face of a metal, it went from 0.8 to 1.9 N/m with the mesh and the thickness.", "The cut breaks 28.1 W–W (2.75 to 3.19 Å), 9.4 Ta–Mo (3.18 Å), 9.4 Ta–W (2.77 Å) and 9.4 W–Mo (2.77 Å) bonds per nm², for the two new faces together.", "The slab's two sides differ, so its energy and stress are their means, and any pair of numbers is in the order of the terminations.", "The slab is bare and stoichiometric. A learned potential (PET-OMat) chose its cut and starting positions, from which r²SCAN relaxed it, with its middle held. A reconstruction may have been missed, and no other thickness was tried.", "The values leave out spin–orbit coupling."], "structure": {"cell": {"a": 9.526, "b": 4.487, "c": 9.526, "beta": 109.47}, "sites": [["Ta", "2a", 0, 0, 0], ["W", "4i", 0.0829, 0, 0.7476], ["W", "4i", 0.1667, 0, 0.5009], ["W", "4i", 0.2513, 0, 0.2525], ["W", "4i", 0.3313, 0, 0.0002], ["Mo", "2d", 0, 0.5, 0.5], ["Mo", "4i", 0.4163, 0, 0.7489]], "relaxed_in": "r²SCAN", "starting_structure": "a calculated one from the Alexandria database", "slab": {"atoms": 24, "thickness_A": 18.0, "surface_cell": {"a": 4.49, "b": 5.27, "gamma": 115.2}}}, "values": {"mean_surface_energy_J_per_m2": 3.34, "work_function_eV": [4.72, 4.8], "mean_tensile_surface_stress_averaged_over_directions_N_per_m": 4.1, "outer_atoms_move_out_from_slab_middle_A": [{"Mo": -0.07, "W": -0.08}, {"W": -0.11, "Ta": 0.05}]}, "ground_state": {"method": "r²SCAN", "program": "dft", "energy_above_hull_meV_per_atom": 21, "magnetic_order": "none"}, "notes_on_the_results": {"notes": ["Another cut of this face gives 3.39 J/m², as the mean of its two sides."]}, "run_times": {"this_property": ["The learned potential PET-OMat, first guess at the structure, which DFT may not use (12 atoms): 13 s on 4 vCPUs (Intel Xeon).", "The learned potential PET-OMat, screening and relaxations of candidate slabs, 3 runs (at most 112 atoms): from 59 s (1 face) to 3.1 min (17 faces) on 16 vCPUs (AMD EPYC), summing to 5.5 min.", "r²SCAN relaxation in a fixed cell, 2 runs (24 atoms, 81 k-points, cell with vacuum, 6 steps): 43 to 80 s each on 16 vCPUs.", "r²SCAN relaxation in a fixed cell (36 atoms, 36 k-points, cell with vacuum, 7 steps): 7 s on one H100 GPU.", "r²SCAN single point, 5 runs: from 38 s (12 atoms, 1,352 k-points) to 93 s (36 atoms, 78 k-points, cell with vacuum) on 16 vCPUs, summing to 6.0 min.", "r²SCAN relaxation in a fixed cell, 4 runs (cell with vacuum): from 81 s (36 atoms, 36 k-points, 8 steps) to 12 min (72 atoms, 20 k-points, 12 steps) on 16 vCPUs, summing to 28 min.", "r²SCAN single point, 8 runs: from 46 s (24 atoms, 546 k-points) to 8.7 min (72 atoms, 42 k-points, cell with vacuum) on 16 vCPUs, summing to 23 min.", "Together these used 17 vCPU-hours and 7 s of an H100.", "These runs were for 7 cuts of its faces together."]}}